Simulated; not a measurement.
{"material": "amorphous Hf₀.₇Y₀.₃O₁.₁₃N₀.₄₈ on monolayer WSe₂", "family": "amorphous insulators on monolayer channels", "design": {"channel": "WSe2", "host": "Hf", "guest": "Y", "share": 0.3, "nitrogen": 0.3}, "what": "one periodic stack of amorphous Hf₀.₇Y₀.₃O₁.₁₃N₀.₄₈ and monolayer WSe₂, with two interfaces", "formula": "Hf33W12Y14H8N24O55Se24", "method": "A stack is periodic, with one perfect trigonal prismatic sheet of 12 formula units between the two faces of a film of the insulator. The film was melted and quenched alone by the learned potential PET-MAD, with every mass set to 25 u, and four hydrogens on each face, which extra anions balance (two H₂O in an oxide). Restraints kept it within 21 Å, the anions apart, and each hydrogen on an anion near its face. That potential, with D3's dispersion, laid the sheet on the film and set the stack's height. Then r²SCAN+rVV10 relaxed its atoms for up to about eight steps at Γ, and r²SCAN at one other k-point lined up the sheet and the film's middle by the potentials at their atoms. The insulator's edges are medians over 6 cells of the glass alone, which PET-MAD quenched and r²SCAN relaxed. They are from PBE0 with 1/ε∞ of exact exchange, in one snapshot of PET-MAD's zero-point and 300 K vibrations. The sheet is cut from the 2H crystal, as r²SCAN+rVV10 relaxes that. Its edges are the free sheet's in HSE06, each moved as spin–orbit coupling moves r²SCAN's. The code is our DFT code, but for the crystal, the spin–orbit shifts and the glass's ε∞, which are VASP's.", "check_against_measurements": {"summary": "This method failed its check, against 20 barriers for holes by photoemission on MoS₂ and WS₂ of one or more layers. A change of insulator was 1.31 eV off (root mean square), where 0.5 was allowed and predicting no change gives 1.28. The values were 1.0 eV off, and the worst, one each of TiO₂ and ZnO, 2.5 eV. Three changes of channel on silica were 0.95 eV off, against 0.57. Six conduction edges by internal photoemission were from 0.4 eV too low to 1.4 eV too high. These figures are from before hydrogen was tethered to the anions in the melt. The channel's gap, which the barrier for electrons subtracts, is unchecked, as are the density, the permittivity and the bonds.", "properties": {}}, "caveats": ["The barriers rest on the dipoles of the film's faces, which the potential and the assumed amount of hydrogen set, and the standard errors leave that out. The potential feels no long-range field, and nothing keeps a film unpolarised. So a stack's barriers are for the film's middle, between faces whose own can differ by 2 eV. An insulator that is grown on a sheet may meet it quite differently, and its screening of the sheet's gap isn't included.", "A stack has a gap if r²SCAN gives it over 0.3 eV at its one k-point. The others are averaged in, and the mean is unsound if they are the majority.", "By our own rule, a cell is partly crystallised if its cations' strongest Bragg peak is over half a perfect crystal's. Glassy ones have 0.15 to 0.4 of it, and some lie between.", "The hybrid's gaps of these glasses can miss those of real films by about 2 eV either way. Silica's is 9.9 eV against a measured 8.9 (Afanas'ev and Stesmans, 2000).", "The quick quench leaves defects in some films, such as molecules of water, or silicon with under four anions."], "this_stack": {"electron_barrier_ev": 2.01, "hole_barrier_ev": 0.448, "r2scan_gap_at_one_k_point_ev": 1.358}, "mean_of_all_stacks": {"electron_barrier_ev": 1.476, "hole_barrier_ev": 0.987, "percent_with_a_gap": 100.0}, "partly_crystallised": false, "strongest_bragg_peak_of_the_cations": 0.38, "closest_pair_across_without_hydrogen": {"atoms": "Se–O", "angstrom": 2.85}, "hydrogens_on_no_anion": 0, "oxygens_with_two_or_more_hydrogens": 0, "quench_ps": 14.4, "structure_from_learned_potential": {"lattice_angstrom": [[11.424, 0.0, 0.0], [-5.712, 9.894, 0.0], [0.0, 0.0, 25.75]], "sites_fractional": [["W", 0.1395, 0.6355, 0.0779], ["Se", 0.8042, 0.3021, 0.0117], ["Se", 0.801, 0.2983, 0.1399], ["W", 0.3043, 0.9699, 0.0777], ["Se", 0.9713, 0.6367, 0.0137], ["Se", 0.9684, 0.635, 0.1397], ["W", 0.1362, 0.135, 0.0776], ["Se", 0.8038, 0.8027, 0.0134], ["Se", 0.8045, 0.8045, 0.1431], ["W", 0.3045, 0.4708, 0.0773], ["Se", 0.9709, 0.1354, 0.0125], ["Se", 0.9709, 0.1377, 0.1422], ["W", 0.4707, 0.8027, 0.0779], ["Se", 0.1384, 0.4702, 0.0126], ["Se", 0.1375, 0.4679, 0.1417], ["W", 0.4712, 0.302, 0.0778], ["Se", 0.1378, 0.9694, 0.013], ["Se", 0.138, 0.9704, 0.1425], ["W", 0.6376, 0.6366, 0.0786], ["Se", 0.3043, 0.3026, 0.0132], ["Se", 0.3034, 0.303, 0.1412], ["W", 0.805, 0.97, 0.0778], ["Se", 0.4721, 0.6369, 0.0134], ["Se", 0.4701, 0.6363, 0.1423], ["W", 0.6359, 0.1346, 0.076], ["Se", 0.3043, 0.8026, 0.0133], ["Se", 0.3042, 0.8034, 0.1429], ["W", 0.8016, 0.4662, 0.0769], ["Se", 0.4692, 0.1357, 0.0123], ["Se", 0.4721, 0.1359, 0.1415], ["W", 0.9709, 0.8057, 0.0779], ["Se", 0.6366, 0.4691, 0.0135], ["Se", 0.6377, 0.4684, 0.1424], ["W", 0.9711, 0.3024, 0.0768], ["Se", 0.6374, 0.9673, 0.0126], ["Se", 0.6379, 0.9706, 0.1416], ["O", 0.1544, 0.3486, 0.3088], ["Hf", 0.7383, 0.0225, 0.6254], ["O", 0.101, 0.543, 0.6314], ["Y", 0.005, 0.792, 0.5103], ["N", 0.1202, 0.845, 0.4337], ["O", 0.9221, 0.5263, 0.3198], ["Hf", 0.6917, 0.8732, 0.7366], ["O", 0.9254, 0.9379, 0.487], ["Hf", 0.6485, 0.4738, 0.4473], ["Hf", 0.6506, 0.1504, 0.4541], ["N", 0.3667, 0.6529, 0.5768], ["O", 0.7466, 0.4716, 0.622], ["Hf", 0.1112, 0.2425, 0.6861], ["O", 0.3452, 0.6259, 0.697], ["Hf", 0.9059, 0.587, 0.2496], ["O", 0.6963, 0.48, 0.3718], ["Hf", 0.242, 0.8721, 0.7183], ["Y", 0.2884, 0.3277, 0.4086], ["O", 0.8841, 0.7715, 0.8099], ["Hf", 0.1373, 0.991, 0.386], ["O", 0.5752, 0.7038, 0.7744], ["O", 0.4499, 0.4252, 0.7939], ["N", 0.447, 0.0126, 0.4759], ["Y", 0.8532, 0.2181, 0.7429], ["Y", 0.2506, 0.8206, 0.2791], ["O", 0.9519, 0.4488, 0.2251], ["Hf", 0.7101, 0.4386, 0.705], ["O", 0.9103, 0.7699, 0.5957], ["O", 0.9056, 0.1476, 0.6721], ["O", 0.3405, 0.1452, 0.2491], ["N", 0.6417, 0.8176, 0.658], ["O", 0.2761, 0.2834, 0.4996], ["Y", 0.4203, 0.518, 0.5266], ["O", 0.6335, 0.3295, 0.2893], ["N", 0.5961, 0.9208, 0.5667], ["Hf", 0.7604, 0.3315, 0.3488], ["N", 0.4852, 0.0025, 0.2681], ["O", 0.1926, 0.0397, 0.6536], ["Y", 0.6799, 0.6416, 0.6192], ["Hf", 0.3727, 0.1486, 0.4956], ["O", 0.4037, 0.3091, 0.3338], ["Y", 0.9616, 0.6659, 0.3881], ["O", 0.4417, 0.4952, 0.2611], ["Hf", 0.4301, 0.8541, 0.5221], ["N", 0.0805, 0.3635, 0.7347], ["O", 0.1175, 0.7901, 0.6496], ["Y", 0.3173, 0.2125, 0.7699], ["O", 0.0769, 0.8834, 0.7411], ["N", 0.7448, 0.0375, 0.4595], ["N", 0.6039, 0.1333, 0.3667], ["O", 0.1552, 0.0759, 0.8356], ["Hf", 0.364, 0.2731, 0.6281], ["N", 0.8657, 0.6748, 0.6895], ["N", 0.3201, 0.3339, 0.6988], ["O", 0.1079, 0.1283, 0.7447], ["N", 0.3925, 0.7199, 0.466], ["O", 0.5876, 0.6468, 0.3409], ["Hf", 0.5022, 0.6812, 0.4131], ["Hf", 0.4372, 0.5206, 0.7299], ["Y", 0.6591, 0.5994, 0.8235], ["N", 0.8293, 0.0243, 0.797], ["O", 0.4869, 0.445, 0.5929], ["O", 0.675, 0.16, 0.6301], ["Y", 0.3175, 0.8437, 0.4097], ["Hf", 0.5846, 0.4838, 0.3078], ["Hf", 0.4246, 0.6463, 0.2993], ["O", 0.3105, 0.5365, 0.3678], ["O", 0.2417, 0.8046, 0.5507], ["N", 0.0365, 0.0609, 0.2749], ["Hf", 0.1687, 0.5878, 0.5588], ["Hf", 0.7297, 0.8875, 0.5181], ["N", 0.1476, 0.6954, 0.7573], ["O", 0.8488, 0.5981, 0.4634], ["O", 0.8774, 0.9142, 0.7169], ["O", 0.7827, 0.3469, 0.4257], ["N", 0.7944, 0.9956, 0.3382], ["N", 0.4867, 0.5044, 0.4435], ["O", 0.0427, 0.5079, 0.415], ["O", 0.932, 0.8421, 0.3632], ["O", 0.2997, 0.1427, 0.4224], ["O", 0.6928, 0.7868, 0.4391], ["O", 0.0928, 0.4252, 0.514], ["N", 0.3876, 0.0535, 0.755], ["Hf", 0.8468, 0.9706, 0.415], ["Y", 0.2693, 0.2823, 0.2601], ["Hf", 0.4491, 0.1488, 0.3075], ["O", 0.2495, 0.6238, 0.275], ["N", 0.4134, 0.1505, 0.5795], ["O", 0.5974, 0.5374, 0.6968], ["O", 0.1654, 0.0025, 0.5391], ["Hf", 0.9896, 0.1661, 0.3261], ["Hf", 0.6062, 0.9772, 0.3247], ["O", 0.1734, 0.2465, 0.6081], ["Hf", 0.2673, 0.9626, 0.6], ["Hf", 0.1318, 0.5441, 0.7095], ["N", 0.0533, 0.1297, 0.3953], ["N", 0.3901, 0.9182, 0.6578], ["Hf", 0.5419, 0.1099, 0.6926], ["Hf", 0.1162, 0.5038, 0.3429], ["O", 0.7646, 0.5115, 0.7799], ["Hf", 0.9506, 0.6028, 0.6256], ["N", 0.9834, 0.5839, 0.5458], ["O", 0.6914, 0.2647, 0.7371], ["O", 0.9228, 0.4909, 0.7022], ["O", 0.8683, 0.0176, 0.5744], ["Hf", 0.986, 0.8705, 0.6657], ["Y", 0.0764, 0.1392, 0.5336], ["Hf", 0.9488, 0.6714, 0.7591], ["O", 0.6427, 0.6125, 0.9009], ["O", 0.7524, 0.6196, 0.2656], ["O", 0.1645, 0.7054, 0.3508], ["Hf", 0.4468, 0.771, 0.6389], ["O", 0.92, 0.3056, 0.3322], ["O", 0.6032, 0.8159, 0.2618], ["O", 0.7833, 0.2726, 0.5182], ["N", 0.4644, 0.8066, 0.3552], ["O", 0.5236, 0.2747, 0.6738], ["N", 0.5657, 0.3011, 0.4886], ["O", 0.6502, 0.0191, 0.7183], ["O", 0.0489, 0.7695, 0.2553], ["Hf", 0.9332, 0.442, 0.4849], ["Y", 0.6429, 0.2862, 0.5731], ["Hf", 0.9797, 0.9706, 0.7894], ["Y", 0.8281, 0.8443, 0.2924], ["O", 0.6436, 0.6903, 0.5404], ["O", 0.2826, 0.9797, 0.3412], ["H", 0.5968, 0.8412, 0.2265], ["H", 0.9422, 0.3736, 0.2452], ["H", 0.5068, 0.0243, 0.2297], ["H", 0.0771, 0.0246, 0.2486], ["H", 0.639, 0.6114, 0.9379], ["H", 0.7876, 0.023, 0.8323], ["H", 0.4185, 0.0359, 0.79], ["H", 0.1676, 0.0533, 0.8704]]}, "structure_after_r2scan": {"lattice_angstrom": [[11.424, 0.0, 0.0], [-5.712, 9.894, 0.0], [0.0, 0.0, 25.75]], "sites_fractional": [["W", 0.093, 0.6007, 0.0739], ["Se", 0.7584, 0.268, 0.0079], ["Se", 0.7557, 0.2644, 0.1378], ["W", 0.2579, 0.9347, 0.0735], ["Se", 0.9247, 0.6012, 0.0094], ["Se", 0.9232, 0.6016, 0.1363], ["W", 0.0911, 0.101, 0.0738], ["Se", 0.7584, 0.768, 0.0083], ["Se", 0.7585, 0.7691, 0.1388], ["W", 0.2587, 0.4355, 0.0731], ["Se", 0.9255, 0.1015, 0.0085], ["Se", 0.9241, 0.1016, 0.1385], ["W", 0.4248, 0.7678, 0.0729], ["Se", 0.092, 0.4352, 0.0083], ["Se", 0.093, 0.4337, 0.1383], ["W", 0.4257, 0.2678, 0.0741], ["Se", 0.0916, 0.9356, 0.0085], ["Se", 0.092, 0.9356, 0.1388], ["W", 0.5927, 0.6012, 0.0736], ["Se", 0.2587, 0.2676, 0.0091], ["Se", 0.2583, 0.2691, 0.1383], ["W", 0.7588, 0.9345, 0.0731], ["Se", 0.426, 0.6014, 0.0084], ["Se", 0.4255, 0.6022, 0.1381], ["W", 0.5909, 0.1007, 0.0722], ["Se", 0.2575, 0.7676, 0.0086], ["Se", 0.2598, 0.7687, 0.1386], ["W", 0.7557, 0.4317, 0.0735], ["Se", 0.4236, 0.1015, 0.0082], ["Se", 0.4258, 0.1006, 0.1381], ["W", 0.925, 0.7706, 0.0734], ["Se", 0.5908, 0.4333, 0.0088], ["Se", 0.5915, 0.4342, 0.1393], ["W", 0.9251, 0.2685, 0.0733], ["Se", 0.5919, 0.9337, 0.0079], ["Se", 0.5916, 0.9349, 0.1371], ["O", 0.1776, 0.3522, 0.321], ["Hf", 0.7502, 0.0317, 0.6286], ["O", 0.1117, 0.5535, 0.6337], ["Y", 0.0177, 0.8018, 0.5125], ["N", 0.1365, 0.8556, 0.4354], ["O", 0.9444, 0.5362, 0.3197], ["Hf", 0.7021, 0.8814, 0.7387], ["O", 0.9397, 0.9517, 0.4898], ["Hf", 0.6636, 0.4859, 0.4476], ["Hf", 0.664, 0.1622, 0.4557], ["N", 0.3796, 0.6658, 0.578], ["O", 0.7588, 0.482, 0.6246], ["Hf", 0.1247, 0.2581, 0.6887], ["O", 0.355, 0.635, 0.6988], ["Hf", 0.9186, 0.5883, 0.2501], ["O", 0.7134, 0.4909, 0.3719], ["Hf", 0.2522, 0.8866, 0.72], ["Y", 0.2999, 0.336, 0.4068], ["O", 0.8923, 0.7823, 0.8124], ["Hf", 0.1508, 0.998, 0.3869], ["O", 0.5863, 0.713, 0.7771], ["O", 0.4603, 0.4358, 0.7964], ["N", 0.4618, 0.026, 0.4775], ["Y", 0.8658, 0.2256, 0.7464], ["Y", 0.2679, 0.826, 0.2811], ["O", 0.9237, 0.428, 0.221], ["Hf", 0.7213, 0.4484, 0.707], ["O", 0.9207, 0.7795, 0.5971], ["O", 0.9195, 0.1631, 0.6735], ["O", 0.3611, 0.1638, 0.2475], ["N", 0.6507, 0.8231, 0.6606], ["O", 0.288, 0.2918, 0.5001], ["Y", 0.4329, 0.5296, 0.5272], ["O", 0.6496, 0.3405, 0.2898], ["N", 0.6118, 0.932, 0.5687], ["Hf", 0.7753, 0.3397, 0.3493], ["N", 0.4983, 0.0117, 0.267], ["O", 0.2097, 0.051, 0.6568], ["Y", 0.6895, 0.6496, 0.6214], ["Hf", 0.3852, 0.162, 0.4964], ["O", 0.4209, 0.3191, 0.3341], ["Y", 0.9811, 0.6741, 0.3896], ["O", 0.4563, 0.5048, 0.2621], ["Hf", 0.4448, 0.8675, 0.5244], ["N", 0.0927, 0.3778, 0.7382], ["O", 0.1274, 0.8029, 0.6509], ["Y", 0.3281, 0.2222, 0.7723], ["O", 0.084, 0.8942, 0.7421], ["N", 0.7559, 0.0481, 0.4626], ["N", 0.6161, 0.1436, 0.3667], ["O", 0.1664, 0.0821, 0.8372], ["Hf", 0.3764, 0.2832, 0.6299], ["N", 0.8741, 0.6885, 0.6913], ["N", 0.3334, 0.3434, 0.7011], ["O", 0.1179, 0.1419, 0.747], ["N", 0.4241, 0.7429, 0.4668], ["O", 0.6145, 0.666, 0.3387], ["Hf", 0.5234, 0.6948, 0.4132], ["Hf", 0.4472, 0.5302, 0.7322], ["Y", 0.6689, 0.6077, 0.825], ["N", 0.839, 0.034, 0.7989], ["O", 0.4978, 0.4548, 0.594], ["O", 0.6849, 0.1686, 0.6311], ["Y", 0.3413, 0.8619, 0.4108], ["Hf", 0.6013, 0.4935, 0.3081], ["Hf", 0.4403, 0.6564, 0.2999], ["O", 0.3359, 0.5563, 0.3683], ["O", 0.2532, 0.815, 0.5517], ["N", 0.0525, 0.079, 0.2731], ["Hf", 0.1798, 0.5998, 0.5619], ["Hf", 0.7423, 0.8957, 0.5216], ["N", 0.1593, 0.7105, 0.7586], ["O", 0.8644, 0.6073, 0.4644], ["O", 0.8883, 0.9285, 0.7184], ["O", 0.7985, 0.3572, 0.4257], ["N", 0.806, 0.0003, 0.3408], ["N", 0.5005, 0.5145, 0.4427], ["O", 0.0582, 0.5127, 0.4159], ["O", 0.9582, 0.8431, 0.3568], ["O", 0.3164, 0.154, 0.4215], ["O", 0.7132, 0.7969, 0.4404], ["O", 0.1077, 0.4407, 0.5155], ["N", 0.4006, 0.0651, 0.7567], ["Hf", 0.8588, 0.9849, 0.4192], ["Y", 0.2827, 0.292, 0.2632], ["Hf", 0.4635, 0.1595, 0.3072], ["O", 0.2621, 0.6252, 0.2754], ["N", 0.4266, 0.1615, 0.5805], ["O", 0.6067, 0.5451, 0.6994], ["O", 0.1775, 0.0131, 0.5411], ["Hf", 0.0004, 0.1714, 0.3275], ["Hf", 0.6222, 0.9896, 0.324], ["O", 0.1863, 0.2568, 0.6106], ["Hf", 0.2802, 0.9738, 0.6013], ["Hf", 0.143, 0.5573, 0.7118], ["N", 0.0647, 0.1316, 0.396], ["N", 0.4014, 0.9277, 0.6594], ["Hf", 0.5559, 0.1214, 0.6941], ["Hf", 0.1335, 0.5123, 0.3453], ["O", 0.7746, 0.5221, 0.7817], ["Hf", 0.962, 0.615, 0.628], ["N", 0.9942, 0.5943, 0.5481], ["O", 0.7067, 0.2753, 0.7382], ["O", 0.936, 0.5085, 0.7047], ["O", 0.8808, 0.021, 0.579], ["Hf", 0.995, 0.8829, 0.6664], ["Y", 0.0893, 0.149, 0.5363], ["Hf", 0.9591, 0.6837, 0.7607], ["O", 0.6413, 0.5958, 0.9051], ["O", 0.7688, 0.6269, 0.2642], ["O", 0.1838, 0.7143, 0.3533], ["Hf", 0.4565, 0.7795, 0.6415], ["O", 0.9347, 0.3139, 0.3293], ["O", 0.6161, 0.8275, 0.261], ["O", 0.7968, 0.284, 0.5194], ["N", 0.4796, 0.8208, 0.354], ["O", 0.5367, 0.2851, 0.675], ["N", 0.5798, 0.3137, 0.4891], ["O", 0.664, 0.0288, 0.7183], ["O", 0.0759, 0.7621, 0.2443], ["Hf", 0.9458, 0.4524, 0.4868], ["Y", 0.6559, 0.2985, 0.5749], ["Hf", 0.9908, 0.9812, 0.7906], ["Y", 0.8289, 0.8431, 0.2959], ["O", 0.6557, 0.698, 0.5415], ["O", 0.296, 0.9898, 0.3402], ["H", 0.6042, 0.8549, 0.2268], ["H", 0.9254, 0.3637, 0.2449], ["H", 0.5164, 0.0374, 0.2287], ["H", 0.0902, 0.0334, 0.2499], ["H", 0.5616, 0.5772, 0.9242], ["H", 0.795, 0.0263, 0.8343], ["H", 0.4352, 0.0512, 0.7915], ["H", 0.1813, 0.0482, 0.8691]]}, "definitions": "The barrier for holes is the channel's valence edge less the insulator's, and that for electrons is the insulator's conduction edge less the channel's. By our own rule, the glass's valence edge passes over one filled level for every 20 anions, which in oxides usually puts it 0.2 to 0.7 eV under the highest, and with nitrogen can put it further. Its conduction edge passes over up to as many empty levels that are spread over fewer than ten atoms.", "run_times": ["r²SCAN and HSE06 on the channel in our DFT code, 2 runs (3 to 12 atoms): 24 to 45 s each on 16 vCPUs (AMD EPYC, Intel Xeon).", "melt, quench and vibrations of the glass with PET-MAD, 6 runs (104 atoms): 1,529 to 2,790 s each on 4 vCPUs (AMD EPYC).", "r²SCAN relaxation of the glass in our DFT code, 6 runs (104 atoms): 143 to 904 s each on 16 vCPUs (AMD EPYC, Intel Xeon).", "levels of the glass in our DFT code, once with HSE06 and twice with dielectric-dependent PBE0, 6 runs (104 atoms): 432 to 828 s each on 16 vCPUs (AMD EPYC, Intel Xeon).", "melt and quench of the film with PET-MAD, 16 runs (134 atoms): 1,832 to 3,941 s each on 4 vCPUs (AMD EPYC).", "relaxation of the sheet on the film with PET-MAD and D3, 16 runs (170 atoms): 437 to 946 s each on 4 vCPUs (AMD EPYC).", "r²SCAN+rVV10 relaxation of the stack in our DFT code, 16 runs (170 atoms): 100 to 447 s each on 16 vCPUs (AMD EPYC, Intel Xeon)."]}